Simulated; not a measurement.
{"formula": "Cu2CdGeS4", "space_group": "Pmn2_1", "property": "point defect", "of": {"defect": "Cu on Cd's site"}, "method": {"name": "r²SCAN supercell at one k-point, searched from several starting structures in PBEsol, corrected for its size, and set against HSE06's band edges", "program": "VASP 6.6.1, with our DFT code for the band edges and the permittivity, and pydefect 0.10.1 for the correction", "known_error": "This sort of defect wasn't checked systematically, but donors' levels deeper than 0.1 eV were 0.4 eV from measured ones on average, and anion vacancies' 0.6 eV; formation energies were 0.5 eV off for Schottky and Frenkel pairs, nearly all in halides, and a like calculation of neutral oxygen vacancies was 0.8 eV off."}, "notes": ["Charges from +1 to −3 were calculated, in a supercell of 64 atoms whose images lie 11.9 Å apart. There, at one mean-value k-point, away from Γ, VASP relaxed 13 defect structures with PBEsol, and then, with r²SCAN, the best at each charge that the defect held. A relaxation stops, often at its first step in the second functional, once it is predicted to gain under 4 meV more in the first or 8 meV in the second, and that gain is counted. One that runs out of steps may have up to 50 meV left. The size correction (after Kumagai and Oba) uses a static permittivity of 9.8 to 10.7 by axis.", "Where Cu has a partly filled d or f shell, its levels are less sure, since r²SCAN misplaces such a shell.", "The remaining notes are on the crystal's structure and ground state.", "r²SCAN puts Cu's and Ag's filled d levels too high, so such a compound's gap is typically 0.6 to 1.1 eV too narrow, and can close."], "caution": "Some of these results are doubtful; see the notes after them.", "structure": {"cell": {"a": 7.698, "b": 6.536, "c": 6.293}, "sites": [["Cu", "4b", 0.2494, 0.172, 0], ["Cd", "2a", 0, 0.3423, 0.498], ["Ge", "2a", 0, 0.6776, 0.9958], ["S", "2a", 0, 0.3451, 0.9027], ["S", "2a", 0, 0.7047, 0.3523], ["S", "4b", 0.2304, 0.8449, 0.863]], "relaxed_in": "r²SCAN", "starting_structure": "a measured one from the Crystallography Open Database"}, "values": {"host_band_gap_eV": 1.67, "stable_charges": [0, -1], "transition_levels": [{"charges": "0/-1", "above_valence_band_eV": 0.09, "below_conduction_band_eV": 1.58, "kind": "probably a shallow acceptor"}], "formation_energy_with_fermi_level_at_valence_band_top_eV": {"0": 0.92, "-1": 1.01}, "formation_energy_with_fermi_level_in_mid_gap_eV": 0.17, "growth_for_these_energies": {"favours_the_defect": "most", "chemical_potentials_from_elements_at_0_K_eV": {"Cu": -0.12, "Cd": -0.85}, "in_equilibrium_with": ["solid CdS from the Materials Project", "solid Cu₅Ge₂S₇ (structure by analogy)"]}, "opposite_growth": {"chemical_potentials_from_elements_at_0_K_eV": {"Cu": -0.34, "Cd": -1.0}, "in_equilibrium_with": ["elemental Ge", "solid CdS from the Materials Project", "solid Cd₂GeS₄ (structure by analogy)"], "adds_to_formation_energy_eV": 0.07}, "unpaired_electrons": {"0": 1, "-1": 0}}, "ground_state": {"method": "r²SCAN", "program": "our DFT code", "energy_above_hull_meV_per_atom": 0, "magnetic_order": "none"}, "notes_on_the_results": {"notes": ["Aligned by the mean electrostatic potential, HSE06's valence-band top lies 0.69 eV below r²SCAN's, and its conduction-band bottom 0.16 eV above r²SCAN's, whose gap is 0.83 eV with the supercell's settings. Unless it is said below, a deep level stays put while those edges move, so its depth changes by that edge's shift.", "At a charge of 0 the hole has a wide orbital made of the band's own states, so that hole's energy is counted from the valence-band top, and moves with it from r²SCAN to HSE06.", "At a charge of −1, it has 4 S at 2.31 to 2.36 Å, where Cd had 4 S at 2.55 Å. At a charge of 0, with one unpaired electron and 39% of the atoms' spin on eight Cu, it has 4 S at 2.30 to 2.36 Å, where Cd had 4 S at 2.55 Å.", "With the Fermi level less than 0.66 eV below the conduction-band bottom its energy is below zero, so it would form until it had pushed the Fermi level back.", "The level (0/−1) is probably shallow, since nearly all of its depth is the correction for the cell's size. Only the nearest neighbours are listed, so longer bonds may be left out."]}, "run_times": {"this_property": ["Our DFT code, r²SCAN single point (16 atoms, 36 k-points): 9 s on 4 vCPUs (AMD EPYC).", "Our DFT code, HSE06 single point (16 atoms, 54 k-points): 75 s on 16 vCPUs (AMD EPYC).", "Our DFT code, r²SCAN single point with band energies (16 atoms, 64 k-points, bands at 4 k-points): 14 s on 4 vCPUs (AMD EPYC).", "Our DFT code, r²SCAN DFPT Γ-point phonons, permittivity and Born charges with their ground state (16 atoms, 72 k-points, 504-point k-mesh for the density and further k-points of its own for the field's response): 3.0 min on 16 vCPUs (AMD EPYC).", "pydefect, finite-size charge corrections, 12 runs: 1 to 3 s each on 4 vCPUs (Intel Xeon), summing to 25 s.", "Its runs, timed or not, include those on the perfect crystal, and any on an element, but not those behind its hull of competing phases."]}}